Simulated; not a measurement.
{"what": "The passage of one Cr atom through monolayer InSe with no defect.", "series": ["Metals through monolayer InSe with no defect (the metal changes)", "Cr through openings in monolayer InSe (the opening changes)", "Cr through sheets with no defect (the sheet changes)"], "method": "Plane-wave PAW DFT in our DFT code, with a smooth cutoff about 480 eV, Gaussian smearing of 0.01 eV, a dipole correction and a search for lower electronic states at each minimum and top. Structures, and every value that names no other method, are from r²SCAN+rVV10 on Γ alone, at its own lattice constant. The values of HSE06+rVV10, rev-vdW-DF2, RPBE are single points at those structures, and not their own minima or saddles. HSE06's rVV10 has our DFT code's own fitted damping. RPBE has no dispersion. Each value under energies includes the change that r²SCAN+rVV10 gave on a Γ-centred 3×3 k-mesh. The periodic cell is neutral, with one guest, and the sheet free-standing, with no substrate, metal film or field. Energies are static, with no zero-point or thermal terms, and with collinear spin and no spin–orbit coupling.", "search": "The learned potential PET-MAD-S 1.6 proposed the structures: it dropped the atom on up to ten spots of each face (or of one, where they're alike) and put it at 16 random places in the sheet, all within 2.9 Å of the cell's middle, and relaxed 4 ways through, of which 2 had their minima relaxed in DFT. The minima and tops given here were then relaxed in r²SCAN+rVV10, with every atom free and the cell fixed, the tops by a climbing elastic band. The atom was also dropped on any of the usual sites that those lacked in r²SCAN+rVV10 itself. The path is the lowest over all those hops, which may be joined through copies by symmetry. Hops that looked far lower than the highest weren't climbed. No path was tried on which the atom stays behind in place of one of the sheet's, so a lower route may exist. The landings and the path were chosen on the coarser k-mesh. In choosing the deepest minimum, one more within 0.15 eV of the lowest was also compared on the finer one.", "lab_check": "The barriers are unchecked, as we found no measured one for a metal's passage through a known opening. Against related measurements, mostly on supported sheets or bulk crystals, r²SCAN+rVV10 missed two of our marks. Taking a top under the free atom's energy plus 0.3 eV as passable, it gave 4 of 5 reported outcomes (3 of them inferred with DFT's help), but not the only one that was blocked, Au at bilayer silica. For K on graphene it gave a binding 46% (0.46 eV) stronger, and a height just over 7% lower, than those on graphite, against marks of 25% and 7%. It met our marks on 6 bond lengths in graphene's holes (1.2% off on average; 4 are EXAFS fits of N-doped carbon powders) and on adatoms' sites and magnetism (5 of 6 right, but not Co's site).", "known_errors": "The search can miss a lower path or minimum. A second one, with other random starts and twice the effort, moved 5 of 58 random cases' barriers by over 0.1 eV: one down by 0.4 eV (53%), and four up by 8 to 14%. Another learned potential led DFT to a barrier over 0.1 eV lower in 2 of 27 (by 4 to 5%), and to such a deeper minimum in 1 of 28 (by 7% of its binding). Cells about twice as large moved 10 barriers by 0.05 eV on average (1.5% of their mean, but 45% of the smallest), and their binding energies by up to 7%, though the cases that depend most on the k-mesh weren't among them. In 4 cases VASP, on the same structures, differed by up to 0.02 eV in the barrier (at most 8%) and up to 0.13 eV in the binding energy (29% of that one).", "definitions": "A minimum counts if the guest has pulled none of the sheet's atoms from its place, or else only where no other was found. A landing is the lowest such one that an atom dropped from that side relaxed into, which can lie within the sheet, or at which the proposed paths stopped at over 3.2 Å from the middle on that side, if the way from there has the same top. A barrier is the path's top over that landing, so it leaves out the energy to get away again afterwards. The binding energy is the free atom's and the empty sheet's, less that of the deepest minimum that counts, which needn't lie on the path. A height is over the sheet's middle plane, as that lies about the atom. The solid metal is antiferromagnetic bcc Cr. An atom is out of its place if it has lost over half of its bonds or, except at a landing, if the guest has taken its site. Such exchanges weren't searched for, and can lie much deeper.", "doubts": ["Some of these results are doubtful; see the notes after them."], "empty_sheet": {"cell": "In32Se32", "unstrained_lattice_constant_A": 4.007, "faces_are_alike": true, "widest_straight_channel_radius_to_the_nuclei_A": 2.31, "cell_moment_muB": {"r²SCAN+rVV10": 0.0, "HSE06+rVV10": 0.0, "rev-vdW-DF2": 0.0, "RPBE": 0.0}, "highest_filled_and_lowest_empty_level_from_the_upper_vacuum_eV": {"r²SCAN+rVV10": [-6.32, -4.19], "HSE06+rVV10": [-6.59, -4.11]}}, "free_atom_moment_muB": {"r²SCAN+rVV10": 6.0, "HSE06+rVV10": 6.0, "rev-vdW-DF2": 6.0, "RPBE": 6.0}, "energies": {"barrier_from_above_eV": {"r²SCAN+rVV10": 0.7, "HSE06+rVV10": 0.69, "rev-vdW-DF2": 0.67, "RPBE": 0.8}, "binding_energy_eV": {"r²SCAN+rVV10": 1.57, "HSE06+rVV10": 1.42, "rev-vdW-DF2": 1.74, "RPBE": 1.11}, "top_over_the_free_atom_eV": {"r²SCAN+rVV10": -0.69, "HSE06+rVV10": -0.56, "rev-vdW-DF2": -0.93, "RPBE": -0.3}, "top_over_the_deepest_minimum_eV": {"r²SCAN+rVV10": 0.87, "HSE06+rVV10": 0.86, "rev-vdW-DF2": 0.81, "RPBE": 0.81}, "deepest_minimum_over_the_solid_metal_eV": {"r²SCAN+rVV10": 2.18}, "top_over_the_solid_metal_eV": {"r²SCAN+rVV10": 3.05}}, "agreement": {"barrier_from_above": "The 4 functionals span 0.13 eV (19% of r²SCAN+rVV10's value), and agree on the sign.", "binding_energy": "The 4 functionals span 0.63 eV (40% of r²SCAN+rVV10's value), and agree on the sign.", "top_over_the_free_atom": "The 4 functionals span 0.63 eV (91% of r²SCAN+rVV10's value), and agree on the sign."}, "rates": {"about": "log₁₀ of the passages a second of an atom at the upper landing, by Arrhenius's law with an assumed, and not calculated, attempt frequency of 10¹³ per second. It leaves out getting away on the far side, and the atom's leaving by easier ways.", "at_100_C": {"r²SCAN+rVV10": 3.5, "HSE06+rVV10": 3.7, "rev-vdW-DF2": 4.0, "RPBE": 2.2, "spread_in_decades": 1.8}, "at_400_C": {"r²SCAN+rVV10": 7.8, "HSE06+rVV10": 7.8, "rev-vdW-DF2": 8.0, "RPBE": 7.0, "spread_in_decades": 1.0}}, "landing_from_above": {"height_A": 3.06, "nearest_neighbours_A": {"Se": [2.44, 2.5, 2.78], "In": [2.61]}, "guest_hirshfeld_moment_muB": 3.92, "guest_bader_charge_e": 0.81, "sheet_bonds_opened": ["In–Se from 2.64 to 3.64 Å"], "largest_move_of_a_sheet_atom_A": 0.92, "cell_moment_muB": {"r²SCAN+rVV10": 4.0, "HSE06+rVV10": 4.0, "rev-vdW-DF2": 4.0, "RPBE": 4.0}, "highest_filled_and_lowest_empty_level_from_the_upper_vacuum_eV": {"r²SCAN+rVV10": [-5.24, -4.12], "HSE06+rVV10": [-5.37, -4.03]}}, "deepest_minimum": {"height_A": -0.05, "nearest_neighbours_A": {"Se": [2.47, 2.51], "In": [2.7, 2.9, 2.9, 2.97, 2.97]}, "guest_hirshfeld_moment_muB": 3.77, "guest_bader_charge_e": 0.61, "largest_move_of_a_sheet_atom_A": 0.65, "cell_moment_muB": {"r²SCAN+rVV10": 4.0, "HSE06+rVV10": 4.0, "rev-vdW-DF2": 4.0, "RPBE": 4.0}, "highest_filled_and_lowest_empty_level_from_the_upper_vacuum_eV": {"r²SCAN+rVV10": [-4.76, -4.23], "HSE06+rVV10": [-4.83, -4.15]}}, "top_of_the_path": {"height_A": -1.06, "nearest_neighbours_A": {"Se": [2.7, 2.7, 2.79], "In": [2.72, 2.75, 2.75, 2.94]}, "guest_hirshfeld_moment_muB": 3.97, "guest_bader_charge_e": 0.68, "largest_move_of_a_sheet_atom_A": 0.57, "cell_moment_muB": {"r²SCAN+rVV10": 4.0, "HSE06+rVV10": 4.0, "rev-vdW-DF2": 4.0, "RPBE": 4.0}, "highest_filled_and_lowest_empty_level_from_the_upper_vacuum_eV": {"r²SCAN+rVV10": [-4.91, -4.49], "HSE06+rVV10": [-5.01, -4.37]}, "energy_of_bending_the_sheet_alone_eV": 1.42}, "path": {"about": "From above to below, in r²SCAN+rVV10, without the finer mesh. Energies count from the landing from above, and the images' include the smearing's entropy.", "steps": [{"minimum_eV": 0.0, "height_A": 3.06, "nearest_neighbours_A": {"Se": [2.44, 2.5, 2.78], "In": [2.61]}}, {"hop": "climbed", "top_eV": 0.68, "images_height_A": [3.06, 3.0, 3.03, 2.93, 2.58, 1.81, 1.31], "images_eV": [0.0, 0.01, 0.03, 0.05, 0.31, 0.68, 0.57], "images_cell_moment_muB": [4.0, 4.0, 4.0, 4.0, 4.0, 4.0, 4.0]}, {"minimum_eV": 0.57, "height_A": 1.31, "nearest_neighbours_A": {"In": [2.56, 2.81, 2.81, 2.82], "Se": [2.64, 2.64, 2.73]}}, {"hop": "climbed", "top_eV": 0.73, "images_height_A": [1.31, 0.83, 0.3, -0.02, -0.45, -1.06, -1.31], "images_eV": [0.57, 0.67, 0.63, 0.5, 0.63, 0.73, 0.57], "images_cell_moment_muB": [4.0, 6.0, 6.0, 6.0, 6.0, 4.0, 4.0], "its_dips_relaxed": [{"minimum_eV": -0.18, "height_A": -0.05, "nearest_neighbours_A": {"Se": [2.47, 2.51], "In": [2.7, 2.9, 2.9, 2.97, 2.97]}}]}, {"minimum_eV": 0.57, "height_A": -1.31, "nearest_neighbours_A": {"In": [2.56, 2.81, 2.81, 2.82], "Se": [2.63, 2.64, 2.73]}}, {"hop": "a copy of another by symmetry", "top_eV": 0.68, "images_height_A": [-1.31, -1.81, -2.58, -2.93, -3.03, -3.0, -3.06], "images_eV": [0.57, 0.68, 0.31, 0.05, 0.03, 0.01, 0.0], "images_cell_moment_muB": [4.0, 4.0, 4.0, 4.0, 4.0, 4.0, 4.0]}, {"minimum_eV": 0.0, "height_A": -3.06, "nearest_neighbours_A": {"Se": [2.44, 2.5, 2.78], "In": [2.61]}}], "higher_paths_tops_eV": [0.78]}, "structures": {"about": "Cartesian positions in Å, from r²SCAN+rVV10, of the guest and of 24 of the sheet's atoms about its way.", "cell": [[16.03, 0.0, 0.0], [-8.015, 13.882, 0.0], [0.0, 0.0, 19.0]], "empty": ["In 0.00 2.31 1.39", "In 0.00 2.31 -1.39", "Se 2.00 1.16 2.67", "Se 2.00 1.16 -2.67", "Se 0.00 4.63 2.67", "Se 0.00 4.63 -2.67", "In 2.00 -1.16 1.39", "In 2.00 -1.16 -1.39", "Se 4.01 -2.31 2.67", "Se 4.01 -2.31 -2.67", "In 4.01 2.31 1.39", "In 4.01 2.31 -1.39", "Se -4.01 -2.31 2.67", "Se -4.01 -2.31 -2.67", "In -4.01 2.31 1.39", "In -4.01 2.31 -1.39", "Se -2.00 1.16 2.67", "Se -2.00 1.16 -2.67", "In 0.00 -4.63 1.39", "In 0.00 -4.63 -1.39", "In -2.00 -1.16 1.39", "In -2.00 -1.16 -1.39", "Se 0.00 -2.31 2.67", "Se 0.00 -2.31 -2.67"], "landing_from_above": ["Cr -0.35 -0.40 3.11", "In -0.06 2.38 1.38", "In -0.07 2.30 -1.40", "Se 1.93 1.12 2.67", "Se 1.97 1.11 -2.57", "Se 0.04 4.67 2.67", "Se -0.01 4.62 -2.66", "In 2.06 -1.32 1.50", "In 1.94 -1.21 -1.29", "Se 4.18 -2.32 2.70", "Se 3.95 -2.31 -2.61", "In 4.02 2.31 1.43", "In 3.98 2.31 -1.36", "Se -3.97 -2.27 2.58", "Se -4.12 -2.37 -2.89", "In -4.03 2.29 1.30", "In -4.01 2.32 -1.49", "Se -2.04 1.43 2.86", "Se -2.02 1.22 -2.82", "In 0.03 -4.56 1.56", "In -0.04 -4.55 -1.25", "In -1.99 -1.14 1.21", "In -2.19 -1.12 -1.57", "Se 0.59 -2.64 3.29", "Se -0.05 -2.30 -2.63"], "deepest_minimum": ["Cr 0.13 -2.24 -0.23", "In 0.03 2.29 1.41", "In 0.01 2.26 -1.38", "Se 1.98 1.25 2.84", "Se 2.04 1.23 -2.74", "Se -0.01 4.63 2.65", "Se -0.01 4.60 -2.63", "In 2.55 -0.84 1.29", "In 2.20 -1.05 -1.50", "Se 4.08 -2.38 2.83", "Se 4.10 -2.33 -2.74", "In 3.98 2.35 1.48", "In 3.98 2.32 -1.31", "Se -3.98 -2.33 2.68", "Se -4.14 -2.35 -2.74", "In -4.01 2.33 1.39", "In -4.02 2.32 -1.39", "Se -2.00 1.16 2.67", "Se -2.02 1.19 -2.72", "In 0.01 -4.76 1.33", "In -0.07 -4.84 -1.50", "In -2.12 -1.08 1.33", "In -2.22 -1.11 -1.50", "Se 0.15 -2.23 2.28", "Se -0.17 -2.41 -2.68"], "top_of_the_path": ["Cr -0.18 -0.10 -0.96", "In -0.04 2.36 1.52", "In -0.08 2.63 -1.26", "Se 2.01 1.16 2.69", "Se 1.88 1.09 -2.41", "Se 0.03 4.72 2.76", "Se -0.02 4.72 -2.76", "In 2.03 -1.21 1.52", "In 2.23 -1.38 -1.27", "Se 4.10 -2.33 2.76", "Se 4.08 -2.37 -2.76", "In 4.03 2.32 1.44", "In 3.98 2.30 -1.33", "Se -3.86 -2.23 2.54", "Se -4.27 -2.47 -3.06", "In -3.99 2.33 1.43", "In -4.01 2.29 -1.35", "Se -2.03 1.25 2.82", "Se -1.98 1.13 -2.55", "In 0.02 -4.62 1.43", "In -0.02 -4.62 -1.35", "In -1.73 -1.00 1.38", "In -2.50 -1.44 -1.43", "Se 0.07 -2.38 2.82", "Se -0.02 -2.28 -2.55"]}, "notes_on_the_results": {"doubts": ["The top is a crossing of two electronic states, and not a smooth saddle. Other functionals would put that crossing elsewhere, so their single points there are probably too low."]}, "run_times": ["relaxation with r²SCAN+rVV10 in our DFT code (4 atoms): 9 s on 8 vCPUs (AMD EPYC).", "starting structures, relaxed by the learned potential PET-MAD-S 1.6 (64 atoms): 29 s on 4 vCPUs (AMD EPYC).", "r²SCAN+rVV10 relaxations in our DFT code, with searches for lower electronic states, 15 runs (64 to 65 atoms): 48 to 525 s each on 16 vCPUs (AMD EPYC).", "a search for resting places and paths, by the learned potential PET-MAD-S 1.6 (65 atoms): 326 s on 8 vCPUs (AMD EPYC).", "r²SCAN+rVV10 climbing elastic band in our DFT code, with a search for lower electronic states at its top, 5 runs (65 atoms): 956 to 2,057 s each on 16 vCPUs (AMD EPYC).", "single points in our DFT code, with searches for lower electronic states, by r²SCAN+rVV10, rev-vdW-DF2, RPBE, 6 runs (1 to 65 atoms): 35 to 641 s each on 16 vCPUs (AMD EPYC, Intel Xeon 6975P-C).", "HSE06+rVV10 single point in our DFT code, started from r²SCAN+rVV10's, with searches for lower electronic states, 5 runs (1 to 65 atoms): 17 to 30 s each on one H200.", "single points in our DFT code, with searches for lower electronic states, by r²SCAN+rVV10 (64 atoms): 55 s on 16 vCPUs (AMD EPYC).", "r²SCAN+rVV10 relaxation of the solid metal in our DFT code (2 atoms): 10 s on 8 vCPUs (AMD EPYC)."]}